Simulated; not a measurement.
{"formula": "La2MgZn6", "space_group": "P-3m1", "property": "plasma frequency and Fermi velocity", "method": {"name": "r²SCAN", "program": "The DFT code and BoltzTraP2 26.3.1", "known_error": "In our tests on 28 metals, its plasma frequencies missed the measured ones by 13% in the median and were mostly too high, most of all in the magnets Fe and FeSn, at 1.7 and 2.6 times the measured."}, "notes": ["BoltzTraP2 interpolated the bands from 1024 irreducible k-points. The sums over the Fermi surface are at 300 K, without spin–orbit coupling. The plasma frequency is Drude's, unscreened. All electrons are taken to have one mean free path λ, which isn't calculated. Correlations that make electrons heavier are left out."], "structure": {"cell": {"a": 5.983, "c": 5.967}, "sites": [["La", "2d", "1/3", "2/3", 0.1576], ["Mg", "1a", 0, 0, 0], ["Zn", "6i", 0.1814, 0.8186, 0.6492]], "relaxed_in": "r²SCAN", "starting_structure": "a calculated one from the Alexandria database"}, "values": {"plasma_frequency_eV": 4.47, "rms_fermi_velocity_1e5_m_per_s": 4.87, "resistivity_times_mean_free_path_1e-16_ohm_m2": 13.2, "lowest_plasma_frequency_eV": 4.43, "highest_plasma_frequency_eV": 4.53, "resistivity_times_mean_free_path_along_best_axis_1e-16_ohm_m2": 12.3, "resistivity_times_mean_free_path_along_worst_axis_1e-16_ohm_m2": 13.6}, "ground_state": {"method": "r²SCAN", "program": "dft", "energy_above_hull_meV_per_atom": 74, "magnetic_order": "none"}, "notes_on_the_results": {"notes": ["The plasma frequency is 4.43 eV in the ab plane and 4.53 along c, with a root mean square of 4.47. On their own k-mesh, these sums have 0.66 states per eV and atom at the Fermi level.", "The resistivity times λ is 13.6 × 10⁻¹⁶ Ω m² in the ab plane and 12.3 along c, with a harmonic mean of 13.2."]}, "run_times": {"this_property": ["r²SCAN single point with band energies (9 atoms, 336 k-points, bands at 62 k-points): 15 s on 4 vCPUs (AMD EPYC).", "r²SCAN single point with band energies, 6 runs (9 atoms, 336 k-points): from 11 s (bands at 146 k-points) to 27 s (bands at 1,024 k-points) on 16 vCPUs (AMD EPYC), summing to 90 s.", "BoltzTraP2, band interpolation and Boltzmann transport, 4 runs (9 atoms, 6 bands): from 4 s (62 irreducible k-points) to 9 s (1,024 irreducible k-points) on 4 vCPUs, summing to 26 s.", "Together these used 27 vCPU-minutes."]}}